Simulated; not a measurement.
{"formula": "BaCa2Ag3", "space_group": "P4/mmm", "property": "Bader charges", "method": {"name": "r²SCAN, with Bader's analysis of the density", "program": "our DFT code", "known_error": "In our tests on over 100 crystals, our DFT code's and VASP's mean charges of an element differed by 0.01 e in the median, and by about 0.3 e at most, in perchlorates, where our DFT code's match a calculation with all the electrons."}, "notes": ["Sites are numbered by element in the order of the structure's list, and are given only where an element's atoms differ by 0.05 e or more.", "A Bader charge is not an oxidation state: in a salt it's usually smaller, and in an alloy it also counts how the atoms share the space.", "Our own script averages the atoms' charges, and gives any maximum of the density on a bond between two like atoms of a non-metal or metalloid to those atoms.", "Electrons between the atoms, as in an electride, count as an atom's unless the density has a maximum there."], "values": {"mean_charges_e": {"Ba": 1.08, "Ca": 1.34, "Ag": -1.25}, "charges_of_unlike_sites_e": {"Ag1": -1.29, "Ag2": -1.23}, "mean_basin_volumes_Å3": {"Ba": 29.5, "Ca": 15.3, "Ag": 35.3}}, "structure": {"cell": {"a": 3.837, "c": 11.268}, "sites": [["Ba", "1a", 0, 0, 0], ["Ca", "2g", 0, 0, 0.344], ["Ag", "1d", 0.5, 0.5, 0.5], ["Ag", "2h", 0.5, 0.5, 0.203]], "relaxed_in": "r²SCAN", "starting_structure": "a calculated one from the Alexandria database"}, "ground_state": {"method": "r²SCAN", "program": "our DFT code", "energy_above_hull_meV_per_atom": 43, "magnetic_order": "none"}, "run_times": {"this_property": ["Our DFT code, r²SCAN single point with Bader charges (6 atoms, 486 k-points): 10 s on 4 vCPUs (AMD EPYC)."]}}